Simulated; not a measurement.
{"material": "YPt₂ on ZnO(10-10)", "family": "contacts to zinc oxide and gallium oxide", "design": {"semiconductor": "ZnO", "face": "(10-10)", "contact": "YPt2"}, "name": "YPt₂ on ZnO(10-10)", "semiconductor": "ZnO", "semiconductor_face": "(10-10)", "contact": "YPt2", "contact_structure": "relaxed from COD 2310882", "contact_space_group": "Fd-3m", "spin": "none, so any magnetic order is left out", "terminating_element": null, "segregated_element": null, "method": "Periodic cells of alternating semiconductor and contact, each with two interfaces and its own orientation of the contact, which takes the strain. The learned potential PET-MAD chose each cell's endings and arrangement. Our DFT code then relaxed all but the semiconductor's middle in r²SCAN (PAW, 480 eV). A barrier joins r²SCAN's Fermi level to the bulk's HSE06 band edges through the electrostatic potential in that middle, with spin–orbit coupling in the valence edge. It and the interface energy are means of the cell's two interfaces. The interface energy is against the bulk semiconductor and the strained contact, whose strain energy is the learned potential's, at the chemical potentials given, which are in the middle of any range that is left free, and against the pure element for any added atoms. That with no reservoir has each cell at the potentials that favour it least, of those that the two crystals allow. A relaxation has settled once its forces are under 0.12 eV/Å and the next step promises under 0.03 eV, or once they are under 0.35 eV/Å and two steps have gained under 0.03 eV.", "check_against_measurements": {"summary": "This method failed its comparison with measurements on such contacts. Against published electron barriers of 28 contacts on ZnO and β-Ga₂O₃, it was 0.57 eV off (root mean square), and 0.28 eV too low on average. The difference between two contacts was 0.75 eV off, which is worse than the 0.25 eV of predicting none, as it makes barriers vary with the metal far more than measured ones do. Compounds and interface energies are unchecked. That comparison came before the search was made to favour stoichiometric faces, and a rerun of most of its cases was still worse than predicting none. The calculated gaps of ZnO and β-Ga₂O₃ are only 2.50 and 4.19 eV, against a measured 3.35 (as quoted in Allen's thesis, University of Canterbury, 2008) and 4.88 (as quoted by Mock et al., Physical Review B 96, 245205, 2017), so hole barriers are probably too low. So these values are this method's, and aren't known to be a real contact's.", "properties": {}}, "notes": ["every interface is clean and at 0 K; the search lets the outer 3 to 4 Å of each crystal mix, which for a reactive metal can take up most or all of the contact, as that may be only 11 Å thick", "the search is short and can miss the lowest arrangement, and the barriers have no image lowering or band bending", "the k-mesh is shifted to leave out the zone's centre, so states at a band's very edge aren't sampled; a negative barrier means that the Fermi level lies in the band, and its size is rough", "VASP supplied the band edges' small steps from the k-mesh to the true extrema, and the spin–orbit shift", "in choosing the cells, any more or less O than a stoichiometric face has was priced at whichever end of the semiconductor's range of chemical potentials favours it least"], "caution": "Some of these results are doubtful; see the notes after them.", "electron_barrier_eV": -0.19, "hole_barrier_eV": 2.69, "hse06_band_gap_eV": 2.5, "interface_energy_J_per_m2": -1.2, "interface_energy_with_no_reservoir_J_per_m2": 0.41, "values_are": "means over the cells", "cells_without_a_result": 0, "barrier_standard_error_eV": 0.27, "barrier_standard_error_is": "from the 0.27 eV by which such a contact's cells usually scatter", "chemical_potentials_against_the_elements_eV": {"Zn": -1.64, "O": -1.64, "Y": -1.78, "Pt": -0.89}, "cells": [{"contact_face": "(111)", "contact_strains_percent": [3.8, -3.4], "area_angstrom2": 50.8, "formula": "O49Pt26Y16Zn46", "electron_barrier_eV": -0.19, "hole_barrier_eV": 2.69, "interface_energy_J_per_m2": -1.2, "rough_electron_barriers_at_the_semiconductors_upper_and_lower_faces_from_the_field_in_its_middle_eV": [-0.3, -0.08], "k_mesh": [6, 4, 1], "largest_force_eV_per_angstrom": 0.081, "relaxation_settled": true, "thickest_mixed_layer_angstrom": 2.7, "contact_atoms": 42, "contact_atoms_over_3.6_angstrom_from_the_semiconductors": 23, "structure_from_the_learned_potential": {"lattice_angstrom": [[0.0, 5.226, 0.0], [-9.716, 0.0, 0.0], [-0.69, -0.131, 38.639]], "species": ["Pt", "Pt", "Pt", "Pt", "Pt", "Pt", "Y", "Y", "Pt", "Y", "O", "O", "Pt", "Y", "O", "Zn", "O", "Zn", "Zn", "Zn", "Zn", "O", "O", "O", "O", "O", "O", "Zn", "Zn", "Zn", "O", "Zn", "Zn", "O", "Zn", "O", "Zn", "O", "Zn", "O", "Zn", "O", "Zn", "O", "Zn", "O", "Zn", "O", "Zn", "O", "Zn", "O", "Zn", "O", "Zn", "O", "Zn", "O", "Zn", "O", "Zn", "O", "Zn", "O", "Zn", "O", "Zn", "O", "Zn", "O", "Zn", "O", "Zn", "O", "Zn", "O", "Zn", "O", "Zn", "O", "Zn", "O", "Zn", "O", "Zn", "Zn", "Zn", "O", "O", "O", "Zn", "Zn", "O", "Zn", "O", "O", "O", "Zn", "Zn", "Zn", "O", "O", "O", "O", "Y", "O", "Zn", "Y", "Y", "Y", "Pt", "Pt", "Zn", "Pt", "Pt", "Pt", "Pt", "Pt", "Pt", "Y", "Y", "Pt", "Pt", "Y", "Y", "Pt", "Pt", "Pt", "Pt", "Pt", "Pt", "Y", "Y", "Pt", "Pt", "Y", "Y"], "cartesian_positions_angstrom": [[-6.145, 1.537, -15.23], [-1.384, 1.541, -15.11], [-1.328, 4.176, -14.976], [-6.253, 4.12, -15.036], [-8.634, 0.269, -14.94], [-3.86, 2.941, -14.56], [-4.56, 0.419, -12.892], [-7.72, 2.382, -12.814], [-0.339, 0.419, -12.804], [-1.94, 2.808, -12.3], [-6.564, 0.797, -12.03], [-2.501, 0.674, -11.956], [-4.746, 3.146, -11.696], [-8.055, 5.211, -10.579], [-8.054, 2.991, -10.571], [-1.699, 0.065, -10.23], [-1.65, 3.277, -10.183], [-4.848, 4.848, -9.817], [-6.237, 2.592, -9.509], [-3.41, 2.626, -9.397], [-9.71, 2.601, -9.369], [-0.032, 0.617, -9.306], [-6.429, 0.629, -9.224], [-3.315, 0.649, -9.218], [-6.473, 3.215, -7.594], [-9.69, 3.234, -7.523], [-3.261, 3.234, -7.502], [-0.011, 5.213, -7.421], [-6.493, 5.192, -7.358], [-3.231, 5.214, -7.355], [-8.114, 0.625, -6.516], [-1.618, 2.621, -6.566], [-8.071, 2.604, -6.568], [-1.608, 0.641, -6.511], [-4.878, 2.598, -6.551], [-4.871, 0.622, -6.492], [-4.858, -0.011, -4.625], [-4.862, 3.238, -4.694], [-1.618, -0.003, -4.638], [-1.619, 3.243, -4.699], [-8.099, -0.006, -4.637], [-8.092, 3.239, -4.706], [-6.478, 2.62, -3.74], [-6.478, 0.64, -3.74], [-3.239, 2.62, -3.74], [-3.239, 0.64, -3.74], [0.0, 2.62, -3.74], [0.0, 0.64, -3.74], [-3.239, 0.008, -1.87], [-3.239, 3.253, -1.87], [0.0, 0.008, -1.87], [0.0, 3.253, -1.87], [-6.478, 0.008, -1.87], [-6.478, 3.253, -1.87], [-4.858, 2.62, -0.935], [-4.858, 0.64, -0.935], [-1.619, 2.62, -0.935], [-1.619, 0.64, -0.935], [-8.097, 2.62, -0.935], [-8.097, 0.64, -0.935], [-1.619, 0.008, 0.935], [-1.619, 3.253, 0.935], [-8.097, 0.008, 0.935], [-8.097, 3.253, 0.935], [-4.858, 0.008, 0.935], [-4.858, 3.253, 0.935], [-3.239, 2.62, 1.87], [-3.239, 0.64, 1.87], [0.0, 2.62, 1.87], [0.0, 0.64, 1.87], [-6.478, 2.62, 1.87], [-6.478, 0.64, 1.87], [0.0, 0.008, 3.74], [0.0, 3.253, 3.74], [-6.478, 0.008, 3.74], [-6.478, 3.253, 3.74], [-3.239, 0.008, 3.74], [-3.239, 3.253, 3.74], [-1.616, 2.615, 4.651], [-1.62, 0.632, 4.697], [-8.102, 2.611, 4.624], [-8.094, 0.636, 4.68], [-4.855, 2.614, 4.647], [-4.86, 0.631, 4.698], [-8.107, 5.223, 6.522], [-4.865, 5.207, 6.539], [-1.603, 5.21, 6.542], [-8.126, 3.251, 6.492], [-1.606, 3.229, 6.544], [-4.845, 3.222, 6.555], [-6.522, 2.606, 7.356], [-3.209, 2.571, 7.422], [-9.705, 0.614, 7.504], [-9.699, 2.599, 7.465], [-3.246, 0.589, 7.513], [-6.479, 0.632, 7.502], [-6.63, 3.278, 9.216], [-9.668, 5.202, 9.356], [-3.175, 5.147, 9.336], [-6.615, 5.25, 9.344], [-9.664, 3.218, 9.333], [-3.161, 3.14, 9.363], [-1.597, 0.421, 10.331], [-8.117, 0.72, 10.398], [-4.987, 2.594, 10.389], [-4.877, 0.364, 10.414], [-8.074, 2.822, 10.514], [-1.484, 2.515, 10.727], [-8.302, 0.591, 12.598], [-4.745, 0.05, 12.677], [-9.118, 3.256, 12.79], [-6.461, 3.018, 12.861], [-1.735, 4.418, 13.033], [-3.671, 2.733, 13.021], [-1.232, 1.647, 13.745], [-5.51, 1.639, 14.99], [-0.414, 4.52, 15.162], [-3.065, 0.265, 15.06], [-7.878, 2.873, 15.263], [-7.909, 0.27, 16.552], [-2.957, 2.882, 16.0], [-4.738, 0.124, 17.076], [-9.831, 2.683, 17.089], [-6.097, 2.799, 17.632], [-1.539, 0.172, 17.726], [-3.886, 1.362, 19.436], [-8.723, 3.962, 19.224], [-3.912, 3.988, 19.266], [-8.832, 1.37, 19.278], [-6.34, 0.156, 19.265], [-1.487, 2.737, 19.486], [-6.286, 2.749, 20.916], [-1.386, 0.098, 20.987], [-3.282, 2.816, 21.612], [-7.967, 0.023, 21.426], [-4.502, 0.136, 22.269], [-9.432, 2.716, 22.266]]}, "structure_relaxed_in_r2scan": {"lattice_angstrom": [[0.0, 5.226, 0.0], [-9.716, 0.0, 0.0], [-0.707, -0.12, 38.645]], "species": ["Pt", "Pt", "Pt", "Pt", "Pt", "Pt", "Y", "Y", "Pt", "Y", "O", "O", "Pt", "Y", "O", "Zn", "O", "Zn", "Zn", "Zn", "Zn", "O", "O", "O", "O", "O", "O", "Zn", "Zn", "Zn", "O", "Zn", "Zn", "O", "Zn", "O", "Zn", "O", "Zn", "O", "Zn", "O", "Zn", "O", "Zn", "O", "Zn", "O", "Zn", "O", "Zn", "O", "Zn", "O", "Zn", "O", "Zn", "O", "Zn", "O", "Zn", "O", "Zn", "O", "Zn", "O", "Zn", "O", "Zn", "O", "Zn", "O", "Zn", "O", "Zn", "O", "Zn", "O", "Zn", "O", "Zn", "O", "Zn", "O", "Zn", "Zn", "Zn", "O", "O", "O", "Zn", "Zn", "O", "Zn", "O", "O", "O", "Zn", "Zn", "Zn", "O", "O", "O", "O", "Y", "O", "Zn", "Y", "Y", "Y", "Pt", "Pt", "Zn", "Pt", "Pt", "Pt", "Pt", "Pt", "Pt", "Y", "Y", "Pt", "Pt", "Y", "Y", "Pt", "Pt", "Pt", "Pt", "Pt", "Pt", "Y", "Y", "Pt", "Pt", "Y", "Y"], "cartesian_positions_angstrom": [[-6.149, 1.538, -15.25], [-1.4, 1.514, -15.084], [-1.297, 4.146, -14.906], [-6.247, 4.122, -15.049], [-8.632, 0.27, -14.958], [-3.861, 2.938, -14.555], [-4.557, 0.397, -12.928], [-7.714, 2.397, -12.821], [-0.274, 0.417, -12.773], [-1.95, 2.777, -12.317], [-6.511, 0.864, -12.011], [-2.596, 0.712, -11.939], [-4.789, 3.138, -11.639], [-8.044, 5.24, -10.589], [-8.054, 3.008, -10.556], [-1.692, 0.083, -10.29], [-1.664, 3.298, -10.193], [-4.83, 4.902, -9.859], [-6.245, 2.614, -9.503], [-3.41, 2.633, -9.412], [-9.721, 2.605, -9.406], [-0.032, 0.626, -9.309], [-6.416, 0.653, -9.214], [-3.291, 0.662, -9.207], [-6.477, 3.227, -7.58], [-9.695, 3.233, -7.535], [-3.263, 3.239, -7.507], [-0.013, 5.213, -7.446], [-6.491, 5.205, -7.369], [-3.226, 5.219, -7.367], [-8.118, 0.628, -6.516], [-1.619, 2.621, -6.584], [-8.08, 2.606, -6.581], [-1.602, 0.642, -6.508], [-4.879, 2.605, -6.559], [-4.868, 0.629, -6.488], [-4.858, -0.01, -4.633], [-4.862, 3.24, -4.688], [-1.616, -0.004, -4.647], [-1.619, 3.242, -4.7], [-8.1, -0.005, -4.649], [-8.094, 3.239, -4.703], [-6.478, 2.62, -3.74], [-6.478, 0.64, -3.74], [-3.239, 2.62, -3.74], [-3.239, 0.64, -3.74], [0.0, 2.62, -3.74], [0.0, 0.64, -3.74], [-3.239, 0.008, -1.87], [-3.239, 3.253, -1.87], [0.0, 0.008, -1.87], [0.0, 3.253, -1.87], [-6.478, 0.008, -1.87], [-6.478, 3.253, -1.87], [-4.858, 2.62, -0.935], [-4.858, 0.64, -0.935], [-1.619, 2.62, -0.935], [-1.619, 0.64, -0.935], [-8.097, 2.62, -0.935], [-8.097, 0.64, -0.935], [-1.619, 0.008, 0.935], [-1.619, 3.253, 0.935], [-8.097, 0.008, 0.935], [-8.097, 3.253, 0.935], [-4.858, 0.008, 0.935], [-4.858, 3.253, 0.935], [-3.239, 2.62, 1.87], [-3.239, 0.64, 1.87], [0.0, 2.62, 1.87], [0.0, 0.64, 1.87], [-6.478, 2.62, 1.87], [-6.478, 0.64, 1.87], [0.0, 0.008, 3.74], [0.0, 3.253, 3.74], [-6.478, 0.008, 3.74], [-6.478, 3.253, 3.74], [-3.239, 0.008, 3.74], [-3.239, 3.253, 3.74], [-1.616, 2.615, 4.664], [-1.621, 0.633, 4.689], [-8.102, 2.61, 4.633], [-8.093, 0.636, 4.673], [-4.856, 2.614, 4.661], [-4.86, 0.632, 4.693], [-8.097, 5.221, 6.526], [-4.872, 5.204, 6.546], [-1.613, 5.212, 6.547], [-8.125, 3.25, 6.492], [-1.612, 3.23, 6.547], [-4.851, 3.222, 6.558], [-6.528, 2.601, 7.382], [-3.213, 2.571, 7.444], [-9.703, 0.619, 7.475], [-9.698, 2.599, 7.479], [-3.256, 0.591, 7.505], [-6.48, 0.628, 7.515], [-6.64, 3.28, 9.227], [-9.671, 5.201, 9.333], [-3.201, 5.147, 9.342], [-6.613, 5.243, 9.371], [-9.663, 3.227, 9.33], [-3.182, 3.15, 9.36], [-1.601, 0.455, 10.255], [-8.137, 0.718, 10.376], [-4.998, 2.599, 10.42], [-4.879, 0.363, 10.432], [-8.083, 2.85, 10.553], [-1.492, 2.523, 10.73], [-8.366, 0.575, 12.567], [-4.771, 0.038, 12.731], [-9.086, 3.242, 12.83], [-6.444, 2.946, 12.86], [-1.726, 4.389, 13.071], [-3.681, 2.727, 13.044], [-1.25, 1.632, 13.688], [-5.482, 1.671, 15.028], [-0.405, 4.562, 15.184], [-3.045, 0.292, 15.064], [-7.841, 2.93, 15.307], [-7.899, 0.312, 16.556], [-2.958, 2.912, 16.076], [-4.692, 0.211, 17.11], [-9.841, 2.712, 17.083], [-6.101, 2.826, 17.639], [-1.501, 0.177, 17.755], [-3.858, 1.32, 19.529], [-8.713, 3.972, 19.193], [-3.853, 3.938, 19.188], [-8.778, 1.375, 19.244], [-6.302, 0.122, 19.301], [-1.441, 2.693, 19.541], [-6.282, 2.756, 20.903], [-1.369, 0.076, 21.007], [-3.288, 2.89, 21.63], [-7.994, 0.014, 21.419], [-4.513, 0.162, 22.254], [-9.462, 2.706, 22.275]]}}], "notes_on_the_results": {"notes": ["in cell 1 one or more of the contact's atoms have at least four O neighbours, as in their oxide, which the mixed layer's thickness can miss; the barrier is that of this reacted interface", "at electron barriers under 0.37 eV the Fermi level is inside r²SCAN's own conduction band, whose electrons may hold the barrier up", "in its cell the two crystals have mixed, so the interface isn't abrupt: the barrier there is that of the mixed layer found, and not of the contact's own crystal and face, and the interface energy includes the heat of that reaction, as far as this thin cell and short search let it go", "the search could add or remove atoms at the chemical potentials given, as if from a reservoir, and the interface energy includes what that gained; had the two crystals been their only source, with pure elements left over, the same cells would give 0.41 J/m², or less if those elements reacted in turn"]}, "run_times": ["structure search with the learned potential PET-MAD (137 atoms): 686 s on 16 vCPUs (AMD EPYC).", "r²SCAN relaxation in our DFT code (137 atoms): 199 s on 16 vCPUs (AMD EPYC).", "r²SCAN single point in our DFT code (137 atoms): 665 s on 16 vCPUs (AMD EPYC)."]}